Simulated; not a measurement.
{"formula": "Pb2CdI6", "space_group": "P-31m", "property": "lattice thermal conductivity", "of": {"temperature_K": 600}, "method": {"name": "the phonons' Boltzmann equation with three-phonon, four-phonon and isotope scattering, and wave-like tunnelling between branches, on forces from r²SCAN+rVV10", "program": "The DFT code, phono3py 4.13 and FourPhonon 1.3, with our own scripts for the force constants", "known_error": "In our tests near 300 K, some in PBEsol, crystals that were too anharmonic for this method or had imaginary modes came out at 0.3 to 4 times the measured value."}, "notes": ["The crystal is taken as perfectly ordered, and any mixing of its elements on one kind of site, as in a solid solution, would usually lower the conductivity, and greatly if their masses differ widely.", "Wavevectors q are in the reciprocal axes of the conventional cell.", "The vibrations are calculated without spin–orbit coupling, which can shift them with such heavy atoms.", "The remaining notes are on the crystal's structure and ground state.", "Without spin–orbit coupling, the gap in r²SCAN+rVV10 of a halide of Tl or Pb is typically about 10% too narrow.", "With spin–orbit coupling a gap in r²SCAN+rVV10 is usually too narrow, so it needn't be nearer the real one than the gap without."], "caution": "Some of these results are doubtful; see the notes after them.", "values": {"conductivity_W_per_m_K": null}, "structure": {"cell": {"a": 7.752, "c": 7.023}, "sites": [["Pb", "2c", "1/3", "2/3", 0], ["Cd", "1a", 0, 0, 0], ["I", "6k", 0.3127, 0, 0.2576]], "relaxed_in": "r²SCAN+rVV10", "starting_structure": "a calculated one, made by putting other elements into a structure from the Materials Project or the Crystallography Open Database and relaxing it with the learned potential PET-OMat"}, "ground_state": {"method": "r²SCAN+rVV10", "program": "dft", "energy_above_hull_meV_per_atom": 11, "magnetic_order": "none"}, "notes_on_the_results": {"notes": ["The conductivity isn't settled, since in displacements as large as thermal motion's at 600 K the cubic forces are 37.4% of the harmonic ones, and we trust force constants of the lattice at rest only up to 30%. The fitted force constants give no imaginary phonon.", "Its phonons' widths are on average 17.9% of their frequencies, counting none as over 100%, where we trust this perturbation theory only up to 8%. Much of the heat would pass by tunnelling between modes, which this method overestimates in a crystal of weakly bound layers, chains or molecules. The solution itself came to 0.34 W/(m K), as a mean over directions. That and the figures below may be far off, and count as no values. In our tests, crystals that were too anharmonic mostly came out at 0.4 to 0.9 times their measured conductivities, but CuI at 4 times. The force constants were fitted to the forces in 100 randomly displaced supercells, with Born charges found by perturbation theory with r²SCAN.", "By direction, the solution came to 0.42 W/(m K) in the plane of a and b, and 0.19 along c. The lowest isn't settled, since much of it is tunnelling between modes, which this method overestimates across weakly bound layers or chains.", "The heat capacity is 1.02 MJ/(m³ K). In displacements as large as classical thermal motion's, the cubic forces are 37% of the harmonic ones. The strongest bonds set that figure, which says little of a loosely held atom. Over all the modes, most of which carry little heat, the phonons' widths are on average 17.9% of their frequencies. Four-phonon collisions make 27% of the scattering of those that carry the heat.", "Half of the heat is carried by phonons below 18 cm⁻¹, and nine tenths below 42, in a spectrum that reaches 134. Half is carried by free paths of over 6.4 nm, in modes that hold 1.4% of the heat capacity. Half is carried by phonons that are faster than 1.1 km/s, and half by those that live longer than 5.1 ps. These medians follow whichever modes still carry the heat, so more scattering can raise them.", "By frequency, in steps of 10 cm⁻¹ from zero, the shares of the heat are 20, 37, 18, 13, 4, 1, 0, 2 and 1%, with 5% above 90. By branch, counted from the lowest at each wavevector, the first 6 carry 25, 23, 18, 11, 4 and 5%, and the other 21 together 15%.", "These are the 8 modes with the largest shares of the heat on this mesh of 1,331 wavevectors, each with its number of equivalent wavevectors, its frequency, speed and lifetime, and their joint share: branch 3 at q = (1/11, 0, 0), ×6, 10 cm⁻¹, 2.3 km/s, 26 ps, 5.4%; branch 1 at q = (1/11, 0, 1/11), ×12, 7 cm⁻¹, 1.4 km/s, 36 ps, 4.9%; branch 3 at q = (1/11, 0, 1/11), ×12, 12 cm⁻¹, 2.0 km/s, 13 ps, 3.8%; branch 2 at q = (1/11, 0, 1/11), ×12, 7 cm⁻¹, 1.2 km/s, 31 ps, 3.2%; branch 2 at q = (1/11, 0, 0), ×6, 6 cm⁻¹, 1.4 km/s, 35 ps, 2.8%; branch 1 at q = (1/11, 0, 0), ×6, 4 cm⁻¹, 0.86 km/s, 64 ps, 2.0%; branch 3 at q = (0, 0, 1/11), ×2, 8 cm⁻¹, 1.7 km/s, 42 ps, 1.8%; branch 1 at q = (1/11, 0, 2/11), ×12, 9 cm⁻¹, 1.1 km/s, 17 ps, 1.2%. The modes nearest Γ also stand for the longer waves that the mesh misses, so their shares, and those of the lowest frequencies, depend on the mesh. The four-phonon rates are sampled at random, so the lifetime and share of a mode that is scattered mostly that way can be far off.", "It would be 31% higher without four-phonon scattering, the same with one isotope of each element, and 1% lower by relaxation times, which treat every collision as resisting the flow. Tunnelling between modes gives 33% of it, or 0.11 W/(m K), which is left out of the shares of the heat above. Our own correction for the longest sound waves, which phono3py's mesh samples poorly, gives 7% of the conductivity. In grains of 100 nm, whose walls scatter every phonon, it is 0.31 W/(m K), or 91% as much. That includes 0.11 W/(m K) of tunnelling, which was calculated again with the walls' scattering added to the modes' widths. Of the heat in those grains, tunnelling aside, half is carried below 20 cm⁻¹ and nine tenths below 48, and the lowest three branches carry 62%. Tunnelling isn't calculated again for the mean values without four-phonon scattering and with one isotope of each element, but is held at 0.11 W/(m K).", "By the fitted force constants, the lowest optical mode at Γ is 16 cm⁻¹, with 60% of its kinetic energy on I and 40% on Pb; and the lowest mode of the waves that double the cell, at A, is 13 cm⁻¹, moving the atoms mostly perpendicular to c, with 53% of its kinetic energy on I, 35% on Pb and 11% on Cd. Under 40 cm⁻¹ the fit can be off by tens of cm⁻¹, and can hide a weak instability. A mode can be low because its atoms are heavy, so these shares needn't show which atom is held most loosely.", "At 600 K its phonons are strongly damped. Heat then also shifts their frequencies, which is left out, and can change the value by a third or more.", "A separate calculation of its harmonic spectrum, by frozen waves, found no imaginary mode at its own wavevectors."]}, "run_times": {"this_property": ["Drawing of randomly displaced supercells: 1 s on 4 vCPUs (AMD EPYC).", "r²SCAN+rVV10 single point, 86 runs: from 5 s (36 atoms, 4 k-points) to 16 s (45 atoms, 2×2×2 k-mesh) on 16 vCPUs (AMD EPYC), summing to 11 min.", "r²SCAN+rVV10 single point, 18 runs: from 7 s (27 atoms, 2 k-points) to 13 s (36 atoms, 2 k-points) on 4 vCPUs (AMD EPYC), summing to 3.4 min.", "r²SCAN DFPT permittivity and Born charges with their ground state (9 atoms, 4×4×4 k-mesh, further k-points of its own for the field's response): 16 s on 16 vCPUs (AMD EPYC).", "phono3py and FourPhonon, phonon Boltzmann transport with three-phonon scattering and randomly sampled four-phonon processes, after a fit of force constants to given forces (9 atoms, 1,331 three-phonon q-points): 3.6 min on 16 vCPUs (Intel Xeon).", "Together these used 4.1 vCPU-hours."]}}